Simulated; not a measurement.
{"formula": "Ba3CaLa2Cu6O13", "space_group": "Cm", "property": "band gap", "method": {"name": "HSE06, without phonons or spin–orbit coupling", "program": "dft", "known_error": "In our tests on nine magnetic oxides of copper, HSE06's gap was always wider than the measured one, by 1.4 eV on average."}, "notes": ["Whether the gap is direct is left open, since the calculated cell is nearly 2 copies of a smaller one, whose bands it folds together.", "The remaining notes are on the crystal's structure and ground state.", "r²SCAN binds monovalent Cu in oxides too weakly against divalent Cu and the metal, by about 0.1 eV for each Cu atom in our test against measurement. So it makes Cu₂O unstable against CuO and Cu, though the real one is stable.", "r²SCAN can choose the wrong magnetic order, or give one to a crystal that really has none."], "caution": "The crystal's structure or ground state is in some doubt; see the notes after the results.", "structure": {"cell": {"a": 7.746, "b": 7.872, "c": 12.231, "beta": 107.35}, "sites": [["Ba", "2a", 0, 0, 0], ["Ba", "2a", 0.1974, 0, 0.3721], ["Ba", "2a", 0.5117, 0, 0.0088], ["Ca", "2a", 0.6983, 0, 0.3898], ["La", "2a", 0.3533, 0, 0.686], ["La", "2a", 0.8536, 0, 0.6854], ["Cu", "4b", 0.0298, 0.2508, 0.531], ["Cu", "4b", 0.1753, 0.2494, 0.8383], ["Cu", "4b", 0.3561, 0.2689, 0.1972], ["O", "2a", 0.0305, 0, 0.543], ["O", "2a", 0.168, 0, 0.8224], ["O", "2a", 0.5436, 0, 0.5545], ["O", "2a", 0.668, 0, 0.8246], ["O", "2a", 0.8184, 0, 0.225], ["O", "4b", 0.2679, 0.2406, 0.0431], ["O", "4b", 0.2896, 0.2509, 0.5501], ["O", "4b", 0.4175, 0.2503, 0.822], ["O", "4b", 0.4739, 0.2072, 0.3422]], "relaxed_in": "r²SCAN", "starting_structure": "a calculated one from the Alexandria database"}, "values": {"band_gap_eV": 2.47, "gap_type": null, "least_direct_gap_eV": null, "sizes_of_the_largest_moments_within_atomic_spheres_μB": {"Cu": 0.69}}, "ground_state": {"method": "r²SCAN", "program": "dft", "energy_above_hull_meV_per_atom": 34, "band_gap_eV": 0.3, "magnetic_order": "antiferromagnetic"}, "notes_on_the_results": {"notes": ["The remaining notes are on the crystal's structure and ground state.", "Another structure of this formula, one from the Materials Project in space group Cm too but with its atoms arranged differently, lies 11 meV per atom below the crystal."]}, "run_times": {"this_property": ["HSE06 single point with band energies (25 atoms, 30 k-points, bands at 5 k-points, spin-polarised): 3.0 min on 16 vCPUs (Intel Xeon)."]}}